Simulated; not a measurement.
{"formula": "FrCmTe2", "space_group": "P6_3/mmc", "property": "band gap", "method": {"name": "HSE06, without phonons or spin–orbit coupling, but for the values that name the coupling", "program": "dft", "known_error": "We have no test on such magnets, and in our tests on four magnetic dioxides of actinides HSE06 missed the measured gap by 0.3 eV on average."}, "notes": ["Whether the gap is direct is judged in the zone of the magnetic cell, which is twice as large as the crystal's primitive cell and folds its bands.", "That is with the moments along c, and is only an estimate, since a magnet's band edges may be other states in the two methods.", "The remaining notes are on the crystal's structure and ground state.", "Nearly all the compounds of Cm and Fr from which the hull is built are copies of like elements' compounds, so a missing competing phase is likelier than usual.", "r²SCAN+rVV10 can choose the wrong magnetic order, or give one to a crystal that really has none."], "caution": "The crystal's structure or ground state is in some doubt; see the notes after the results.", "structure": {"cell": {"a": 4.582, "c": 18.059}, "sites": [["Fr", "2c", "1/3", "2/3", 0.25], ["Cm", "2a", 0, 0, 0], ["Te", "4f", "1/3", "2/3", 0.5952]], "relaxed_in": "r²SCAN+rVV10", "starting_structure": "a guess, made by putting other elements into another crystal's structure, with its cell estimated from like compounds, by learned potentials and a fit to DFT's volumes"}, "values": {"band_gap_eV": 2.01, "gap_type": "direct", "least_direct_gap_eV": 2.01, "band_gap_with_spin_orbit_eV": 1.75}, "ground_state": {"method": "r²SCAN+rVV10", "program": "dft", "energy_above_hull_meV_per_atom": 0, "band_gap_eV": 1.68, "band_gap_with_spin_orbit_eV": 1.42, "magnetic_order": "antiferromagnetic"}, "notes_on_the_results": {"notes": ["The gap with spin–orbit coupling is HSE06's, less the 0.26 eV that the coupling takes from the gap in r²SCAN+rVV10 on this structure.", "The remaining notes are on the crystal's structure and ground state.", "The ground state's band edges weren't searched for again with spin–orbit coupling, so its gap with that may be too wide."]}, "run_times": {"this_property": ["HSE06 single point with band energies (16 atoms, 8 k-points, bands at 2 k-points, spin-polarised): 6.7 min on 32 vCPUs (Intel Xeon).", "PBEsol+U single point (16 atoms, 6 k-points, spin-polarised): 29 s on 4 vCPUs (Intel Xeon).", "HSE06 single point (16 atoms, 8 k-points, spin-polarised): 3.3 min on 32 vCPUs (Intel Xeon).", "Together these used 5.4 vCPU-hours."]}}